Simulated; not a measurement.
{"formula": "Dy3GaS6", "space_group": "Cmc2_1", "property": "phonon spectrum", "method": {"name": "harmonic phonons by finite displacements in r²SCAN", "program": "Our DFT code for the forces and phonopy 4.13 for the interpolation, with our own scripts for the force constants and sums", "known_error": "In our tests of r²SCAN on insulators without moments, the highest optical frequency at Γ, without any longitudinal shift, was typically 1.3% from the measured one (91 crystals) and the entropy at 298 K 1.2% (62), with nine in ten within about 6 and 4%, but one soft polar mode was 30% too low."}, "notes": ["The force constants are from frozen waves at 6 distinct wavevectors, on a superlattice that is at least 12 Å across.", "The LO–TO splitting is from Born charges and ε∞ found by perturbation theory in our DFT code with r²SCAN.", "The optical frequencies at Γ are without the shift of the longitudinal modes.", "The sums over the modes are given whether or not the crystal survives to each temperature, and leave out anharmonicity and thermal expansion.", "The sums also lack the part of the 4f electrons that are held in the core.", "An instability between the calculated wavevectors could be missed, as could a weak one to a uniform strain.", "The Debye temperature is that of a Debye spectrum with the same mean frequency, and can lie far from the usual one, which rests on the sound waves.", "The dispersion's lines are in the reciprocal axes of the conventional cell, and run from Γ up to the wave that doubles the primitive cell. A point with * is interpolated, which is least sure for the lowest branches, and can make a real mode imaginary. At ζ = 0 the longitudinal modes have their shift for that direction.", "Wavevectors q are in the reciprocal axes of the conventional cell. After ≡ comes the shortest equivalent one.", "Our tests of these vibrations against measurement had no crystal with a partly filled 4f shell in the core.", "The remaining notes are on the crystal's structure and ground state.", "Dy is calculated as trivalent, with its 4f electrons held in the core, so their moment and levels are left out. Its PAW file is pslibrary's, regenerated with an added f projector that was set by agreement with VASP.", "The gap in r²SCAN is usually too narrow, but the 4f levels that are left out, above all Pr's and Tb's, can really lie inside a wide gap, and make the real one narrower still."], "structure": {"cell": {"a": 10.668, "b": 13.246, "c": 6.44}, "sites": [["Dy", "4a", 0, 0.0981, 0], ["Dy", "8b", 0.1847, 0.4005, 0.0896], ["Ga", "4a", 0, 0.2992, 0.626], ["S", "4a", 0, 0.2825, 0.2764], ["S", "4a", 0, 0.4593, 0.7704], ["S", "8b", 0.1626, 0.0303, 0.2937], ["S", "8b", 0.1653, 0.2331, 0.8041]], "relaxed_in": "r²SCAN", "starting_structure": "a calculated one from the Materials Project"}, "values": {"has_imaginary_modes": false, "highest_frequency_cm-1": 382, "optical_frequencies_at_gamma_cm-1": [69, 69, 70, 74, 74, 78, 85, 88, 91, 92, 98, 105, 109, 112, 115, 116, 126, 135, 145, 150, 164, 174, 178, 179, 197, 198, 203, 210, 214, 219, 220, 222, 224, 226, 227, 229, 232, 232, 241, 248, 252, 253, 253, 258, 283, 290, 322, 323, 331, 332, 333, 335, 343, 346, 348, 368, 374], "highest_longitudinal_frequency_at_gamma_cm-1": 382, "frequencies_at_zone_boundary_cm-1": {"q = (1/2, 1/2, 0)": [43, 45, 48, 53, 75, 77, 79, 80, 82, 83, 86, 89, 90, 93, 96, 108, 114, 116, 120, 131, 134, 144, 145, 151, 174, 184, 190, 196, 197, 209, 210, 213, 213, 218, 218, 222, 226, 227, 234, 237, 243, 244, 245, 251, 262, 264, 277, 282, 294, 326, 326, 329, 329, 335, 336, 345, 351, 357, 372, 374], "q = (1, 0, 0) ≡ (0, 1, 0)": [47, 51, 55, 62, 63, 64, 68, 70, 86, 88, 89, 94, 100, 101, 106, 109, 114, 117, 122, 130, 133, 135, 139, 144, 174, 175, 180, 185, 189, 201, 206, 211, 213, 220, 227, 230, 231, 233, 236, 236, 242, 248, 248, 252, 256, 262, 279, 283, 297, 325, 331, 332, 332, 333, 342, 342, 347, 352, 368, 378], "q = (0, 0, 1/2)": [50, 50, 50, 50, 66, 66, 76, 76, 78, 78, 89, 89, 94, 94, 114, 114, 124, 124, 125, 125, 131, 131, 151, 151, 183, 183, 197, 197, 200, 200, 207, 207, 211, 211, 224, 224, 226, 226, 236, 236, 247, 247, 261, 261, 262, 262, 276, 276, 305, 305, 324, 324, 328, 328, 343, 343, 353, 353, 373, 373], "q = (1/2, 1/2, 1/2)": [56, 56, 68, 68, 71, 71, 75, 75, 79, 79, 84, 84, 100, 100, 109, 109, 121, 121, 125, 125, 131, 131, 145, 145, 188, 188, 197, 197, 204, 204, 209, 209, 215, 215, 223, 223, 227, 227, 233, 233, 246, 246, 254, 254, 265, 265, 279, 279, 303, 303, 324, 324, 332, 332, 343, 343, 354, 354, 368, 368], "q = (1, 0, 1/2)": [63, 63, 66, 66, 72, 72, 74, 74, 79, 79, 87, 87, 100, 100, 106, 106, 123, 123, 124, 124, 130, 130, 142, 142, 178, 178, 189, 189, 200, 200, 207, 207, 220, 220, 230, 230, 231, 231, 244, 244, 245, 245, 250, 250, 262, 262, 277, 277, 307, 307, 320, 320, 336, 336, 343, 343, 352, 352, 366, 366]}, "dispersion_cm-1": {"(ζ, 0, 0)": {"ζ = 0": [0, 0, 0, 69, 69, 70, 74, 74, 79, 85, 88, 91, 92, 98, 105, 112, 113, 115, 116, 126, 135, 146, 150, 164, 174, 178, 185, 197, 198, 205, 210, 214, 220, 222, 224, 226, 227, 229, 232, 232, 241, 244, 248, 252, 253, 258, 280, 283, 297, 322, 323, 331, 332, 333, 335, 346, 348, 368, 370, 374], "ζ = 1/2*": [34, 35, 56, 65, 69, 74, 75, 76, 82, 83, 84, 92, 92, 99, 101, 106, 115, 119, 122, 125, 127, 142, 151, 152, 173, 183, 186, 196, 202, 204, 211, 213, 214, 218, 222, 222, 223, 231, 233, 239, 241, 244, 245, 251, 258, 265, 280, 280, 296, 325, 325, 329, 329, 337, 337, 346, 348, 359, 371, 375], "ζ = 1": [47, 51, 55, 62, 63, 64, 68, 70, 86, 88, 89, 94, 100, 101, 106, 109, 114, 117, 122, 130, 133, 135, 139, 144, 174, 175, 180, 185, 189, 201, 206, 211, 213, 220, 227, 230, 231, 233, 236, 236, 242, 248, 248, 252, 256, 262, 279, 283, 297, 325, 331, 332, 332, 333, 342, 342, 347, 352, 368, 378]}, "(0, ζ, 0)": {"ζ = 0": [0, 0, 0, 69, 69, 70, 74, 74, 78, 85, 88, 91, 92, 98, 105, 109, 113, 115, 116, 129, 135, 145, 150, 165, 174, 178, 179, 197, 198, 203, 214, 219, 220, 222, 224, 226, 227, 227, 229, 232, 241, 246, 252, 253, 253, 258, 275, 287, 290, 322, 331, 331, 333, 335, 339, 343, 348, 351, 368, 376], "ζ = 1/2*": [26, 27, 55, 64, 67, 69, 72, 73, 80, 81, 88, 88, 95, 104, 106, 109, 112, 118, 123, 124, 139, 140, 144, 154, 175, 175, 183, 191, 198, 201, 203, 214, 215, 221, 225, 227, 227, 231, 236, 238, 241, 244, 247, 256, 257, 260, 276, 285, 293, 324, 330, 332, 332, 334, 340, 343, 350, 350, 368, 377], "ζ = 1": [47, 51, 55, 62, 63, 64, 68, 70, 86, 88, 89, 94, 100, 101, 106, 109, 114, 117, 122, 130, 133, 135, 139, 144, 174, 175, 180, 185, 189, 201, 206, 211, 213, 220, 227, 230, 231, 233, 236, 236, 242, 248, 248, 252, 256, 262, 279, 283, 297, 325, 331, 332, 332, 333, 342, 342, 347, 352, 368, 378]}, "(0, 0, ζ)": {"ζ = 0": [0, 0, 0, 69, 69, 70, 74, 74, 78, 85, 88, 91, 92, 98, 105, 109, 112, 116, 120, 126, 135, 145, 150, 164, 175, 178, 179, 198, 199, 203, 210, 214, 219, 222, 223, 224, 226, 227, 232, 232, 240, 248, 248, 252, 253, 258, 282, 283, 290, 323, 324, 331, 332, 333, 343, 346, 348, 352, 374, 382], "ζ = 1/4*": [27, 28, 61, 65, 66, 68, 74, 75, 79, 79, 84, 87, 93, 95, 100, 113, 113, 122, 125, 133, 133, 138, 153, 156, 180, 182, 183, 199, 201, 203, 206, 209, 218, 219, 220, 222, 224, 231, 232, 235, 242, 248, 253, 256, 258, 260, 279, 280, 291, 323, 324, 325, 329, 332, 343, 345, 347, 353, 373, 379], "ζ = 1/2": [50, 50, 50, 50, 66, 66, 76, 76, 78, 78, 89, 89, 94, 94, 114, 114, 124, 124, 125, 125, 131, 131, 151, 151, 183, 183, 197, 197, 200, 200, 207, 207, 211, 211, 224, 224, 226, 226, 236, 236, 247, 247, 261, 261, 262, 262, 276, 276, 305, 305, 324, 324, 328, 328, 343, 343, 353, 353, 373, 373]}}, "density_of_states": {"bin_width_cm-1": 20, "percent_of_modes": [0, 1, 3, 10, 8, 7, 6, 4, 1, 6, 8, 10, 8, 4, 3, 1, 8, 6, 3, 0]}, "mean_frequency_cm-1": 197, "mean_frequency_by_element_cm-1": {"Dy": 105, "Ga": 184, "S": 245}, "debye_temperature_of_the_mean_frequency_K": 378, "widest_gap_cm-1": 8, "branch_groups": [{"branches": 24, "range_cm-1": [0, 165], "kinetic_energy_percent": {"Dy": 68, "S": 16, "Ga": 16}}, {"branches": 22, "range_cm-1": [173, 267], "kinetic_energy_percent": {"S": 91}}, {"branches": 14, "range_cm-1": [275, 382], "kinetic_energy_percent": {"S": 87, "Ga": 11}}], "zero_point_energy_meV_per_atom": 36.6, "vibrational_free_energy_meV_per_atom": {"50 K": 36, "100 K": 33, "200 K": 15, "298 K": -12, "600 K": -138, "1000 K": -364}, "vibrational_entropy_J_per_K_mol_atoms": {"50 K": 3.3, "100 K": 10.2, "200 K": 22.3, "298 K": 31.1, "600 K": 47.7, "1000 K": 60.2}, "isochoric_heat_capacity_J_per_K_mol_atoms": {"50 K": 6.3, "100 K": 13.8, "200 K": 20.7, "298 K": 22.8, "600 K": 24.4, "1000 K": 24.7}, "isochoric_specific_heat_at_298_K_J_per_g_K": 0.304, "mean_on_site_force_constant_N_per_m": {"Dy": 133, "Ga": 182, "S": 124}, "rms_displacement_along_one_axis_at_298_K_Å": {"Dy": 0.086, "Ga": 0.09, "S": 0.09}, "rms_displacement_along_one_axis_at_0_K_Å": {"Dy": 0.035, "Ga": 0.043, "S": 0.05}, "rms_displacement_by_axis_at_298_K_Å": {"Dy": {"a": 0.084, "b": 0.09, "c": 0.084}, "Ga": {"a": 0.097, "b": 0.09, "c": 0.082}, "S": {"a": 0.089, "b": 0.091, "c": 0.089}}}, "ground_state": {"method": "r²SCAN", "program": "our DFT code", "energy_above_hull_meV_per_atom": 0, "magnetic_order_without_4f_moments": "none"}, "notes_on_the_results": {"notes": ["The zone's boundary is listed only where a wave doubles the cell. The softest mode there has 77% of its kinetic energy on Dy and 19% on S, and moves the atoms mostly along c. Dy moves furthest."]}, "run_times": {"this_property": ["Our DFT code, r²SCAN single point (20 atoms, 64 k-points): 34 s on 4 vCPUs (AMD EPYC).", "Our DFT code, r²SCAN single point, 145 runs: from 14 s (20 atoms, 64 k-points) to 45 s (40 atoms, 32 k-points) on 16 vCPUs (AMD EPYC), summing to 73 min.", "Our DFT code, r²SCAN DFPT permittivity and Born charges with their ground state (20 atoms, 48 k-points, 288-point k-mesh for the field's response in a reduced basis): 5.4 min on 16 vCPUs (AMD EPYC).", "phonopy, phonon spectrum and thermal properties from given force constants (20 atoms): 3 s on 4 vCPUs (AMD EPYC).", "phonopy, phonon density of states from given force constants (20 atoms): 2 s on 4 vCPUs (AMD EPYC).", "phonopy, phonon dispersion from given force constants (20 atoms): 2 s on 4 vCPUs (AMD EPYC).", "Together these used 21 vCPU-hours."]}}